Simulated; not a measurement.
{"formula": "Ca2Zn2As3", "space_group": "C2/m", "property": "Seebeck coefficient against doping and temperature", "of": {"carriers": "holes"}, "method": {"name": "Boltzmann equation at a constant relaxation time, on HSE06's bands with spin–orbit coupling, as our own script fitted them to its levels and r²SCAN's", "program": "The DFT code and BoltzTraP2 26.3.1", "known_error": "In our tests on 16 doped crystals with gaps under 1 eV in r²SCAN, it missed 66 measured coefficients by 20 μV/K in the median, and nine in ten by under 70."}, "notes": ["BoltzTraP2 interpolated the bands from 276 k-points that symmetry leaves distinct, and misses further points near the edges by about 1 meV.", "Each mass is that of one parabolic band with as many holes and the same conductivity or Seebeck coefficient. Those are of the holes alone, and count the undoped crystal's own among them.", "The values without an axis are for grains of all orientations side by side. In so low a symmetry the axes are the conductivity's principal ones, which are found anew at each doping and temperature.", "While one sign of carrier conducts, the coefficient depends on how the relaxation time changes with energy, and not on its length. The second set of values has scattering in proportion to the density of states, which in doped crystals missed measurements by more, nearly always falling short, and sometimes had the wrong sign.", "The highest power factor is sought among the dopings of 10¹⁷ to 10²¹ per cm³ that give the coefficient the carriers' own sign, and leave the Fermi level within 0.5 eV of the gap.", "Doping only moves the Fermi level in the static crystal's bands, which is crude at 10²¹ per cm³. Phonon drag and polarons are left out, and whether the crystal can be so doped or so heated isn't calculated."], "caution": "Some of these results are doubtful; see the notes after them.", "values": {"net_doping_per_cm3": [1e+18, 1e+19, 1e+20, 1e+21], "seebeck_coefficient_microvolt_per_K": {"300 K": [488, 291, 106, 12], "600 K": [555, 358, 164, 28], "900 K": [348, 391, 200, 47]}, "seebeck_coefficient_with_scattering_by_density_of_states_microvolt_per_K": {"300 K": [451, 259, 94, -8], "600 K": [531, 335, 146, -5], "900 K": [323, 367, 176, 2]}, "seebeck_coefficient_by_axis_microvolt_per_K": {"best conducting": {"300 K": [488, 291, 106, 13], "600 K": [555, 357, 163, 26], "900 K": [415, 392, 200, 41]}, "second": {"300 K": [489, 292, 108, -2], "600 K": [555, 359, 165, 14], "900 K": [192, 386, 198, 34]}, "third": {"300 K": [480, 284, 102, 53], "600 K": [549, 354, 163, 101], "900 K": [178, 396, 218, 132]}}, "conductivity_over_relaxation_time_1e18_per_ohm_m_s": {"300 K": [0.073, 0.72, 6.8, 40], "600 K": [0.066, 0.66, 6.3, 39], "900 K": [0.097, 0.61, 5.8, 38]}, "conductivity_over_relaxation_time_by_axis_1e18_per_ohm_m_s": {"best conducting": {"300 K": [0.16, 1.6, 15, 92], "600 K": [0.15, 1.5, 14, 88], "900 K": [0.2, 1.4, 13, 84]}, "second": {"300 K": [0.045, 0.45, 4.2, 21], "600 K": [0.041, 0.41, 4.0, 21], "900 K": [0.071, 0.38, 3.7, 21]}, "third": {"300 K": [0.0095, 0.093, 0.83, 5.7], "600 K": [0.0082, 0.082, 0.76, 7.1], "900 K": [0.015, 0.077, 0.73, 8.2]}}, "undoped_seebeck_coefficient_microvolt_per_K": {"600 K": -23, "900 K": 34}, "undoped_seebeck_coefficient_with_scattering_by_density_of_states_microvolt_per_K": {"600 K": -141, "900 K": 27}, "undoped_seebeck_coefficient_by_axis_microvolt_per_K": {"best conducting": {"600 K": 166, "900 K": 164}, "second": {"600 K": -336, "900 K": -197}, "third": {"600 K": -244, "900 K": -118}}, "undoped_conductivity_over_relaxation_time_1e18_per_ohm_m_s": {"600 K": 0.0033, "900 K": 0.074}, "undoped_conductivity_over_relaxation_time_by_axis_1e18_per_ohm_m_s": {"best conducting": {"600 K": 0.0061, "900 K": 0.14}, "second": {"600 K": 0.0032, "900 K": 0.068}, "third": {"600 K": 0.00066, "900 K": 0.014}}, "undoped_carriers_of_each_sign_per_cm3": {"600 K": 2.4e+16, "900 K": 6.4e+17}, "fermi_level_below_the_valence_band_top_eV": {"300 K": [-0.08, -0.02, 0.07, 0.42], "600 K": [-0.22, -0.1, 0.05, 0.42], "900 K": [-0.35, -0.19, 0.01, 0.4]}, "conductivity_mass_in_electron_masses": {"300 K": [0.39, 0.39, 0.42, 0.71], "600 K": [0.43, 0.43, 0.45, 0.72], "900 K": [0.46, 0.47, 0.49, 0.75]}, "seebeck_mass_in_electron_masses": {"300 K": [0.96, 0.95, 0.84, 0.4], "600 K": [0.81, 0.8, 0.75, 0.47], "900 K": [0.73, 0.72, 0.69, 0.52]}, "highest_power_factor_over_relaxation_time_1e10_W_per_m_K2_s": {"300 K": 8.9, "600 K": 17, "900 K": 24}, "doping_at_that_power_factor_per_cm3": {"300 K": 5e+19, "600 K": 9e+19, "900 K": 1e+20}, "seebeck_coefficient_at_that_power_factor_microvolt_per_K": {"300 K": 162, "600 K": 170, "900 K": 175}, "gap_of_these_bands_eV": 0.8}, "structure": {"cell": {"a": 15.58, "b": 4.171, "c": 11.551, "beta": 125.96}, "sites": [["Ca", "4i", 0.1076, 0, 0.4535], ["Ca", "4i", 0.234, 0, 0.8345], ["Zn", "4i", 0.0888, 0, 0.1552], ["Zn", "4i", 0.4579, 0, 0.1871], ["As", "4i", 0.1176, 0, 0.9643], ["As", "4i", 0.3443, 0, 0.6934], ["As", "4i", 0.4187, 0, 0.3747]], "relaxed_in": "r²SCAN", "starting_structure": "a calculated one, made by putting other elements into a structure from the Materials Project or the Crystallography Open Database and relaxing it with the learned potential PET-OMat"}, "ground_state": {"method": "r²SCAN", "program": "dft", "energy_above_hull_meV_per_atom": 8, "magnetic_order": "none"}, "notes_on_the_results": {"notes": ["The bands are r²SCAN's, corrected by a fit to HSE06's own levels at 41 k-points. Near the edges the fit misses a point that is left out of it by about 7 meV, on average.", "The bands have a gap of 0.80 eV, against a gap of 0.50 eV in r²SCAN with spin–orbit coupling. HSE06 was made self-consistent on a thin k-mesh, which can widen a narrow gap by about 0.05 eV.", "Within 0.3 eV of their top, the valence bands have maxima at a point near k = (0.48, 0, 0.14) (2 valleys). Here k is in the reciprocal axes of the conventional cell. Valleys with a barrier of under 15 meV between them count as one.", "The undoped crystal's own electrons and holes change the coefficient by 10 μV/K or more up to 10¹⁸ per cm³ at 900 K, and the second set's often at heavier doping and lower temperature too. Those values hang on the gap, and on giving electrons and holes the same relaxation time.", "The undoped values hang on the gap, and the coefficient above all on the assumption that electrons and holes have the same relaxation time. At 600 K they hold only for a perfect crystal, since a real one's defects can outnumber so few carriers. At 300 K the gap is too wide for the sums to give them.", "The remaining notes are on the crystal's structure and ground state.", "In r²SCAN, a gap as narrow as this crystal's is often half the real one, or less."]}, "run_times": {"this_property": ["r²SCAN+SOC single point with band energies, 7 runs (14 atoms, 81 k-points): from 14 s (bands at 6 k-points) to 87 s (bands at 61 k-points) on 16 vCPUs, summing to 6.1 min.", "Gaussian-process model of a hybrid's correction to the bands, 3 runs: 1 s each on 4 vCPUs (Intel Xeon), summing to 3 s.", "HSE06+SOC single point with band energies, 5 runs (14 atoms, 24 k-points, bands at 6 k-points, light settings): 2.1 to 3.2 min each on 32 vCPUs (Intel Xeon), summing to 13 min.", "BoltzTraP2, band interpolation and Boltzmann transport (14 atoms, 8 bands, 276 irreducible k-points): 4 s on 4 vCPUs (Intel Xeon).", "BoltzTraP2, band interpolation and search for valleys (14 atoms, 8 bands, 276 irreducible k-points): 3 s on 4 vCPUs (Intel Xeon).", "Together these used 8.7 vCPU-hours."]}}